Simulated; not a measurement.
{"material": "amorphous Si₀.₉Al₀.₁O₁.₄₂N₀.₃₅ on GaN", "family": "amorphous insulators on GaN and silicon carbide", "design": {"channel": "GaN", "host": "Si", "guest": "Al", "share": 0.1, "nitrogen": 0.2}, "what": "one periodic stack of amorphous Si₀.₉Al₀.₁O₁.₄₂N₀.₃₅ and GaN(0001), with two interfaces", "formula": "Al5Ga120H18N139O76Si44", "method": "Quenched from the melt with the learned potential PET-MAD, and partly relaxed in r²SCAN with the channel's inner planes held. The barriers use this stack's line-up, HSE06 edges for the channel, and dielectric-dependent PBE0 edges for the vibrating glass. The channel is two mirrored halves, whose backs are capped with hydrogen and face each other across a gap.", "check_against_measurements": {"summary": "Barriers for holes were compared with 18 photoemission values from three groups, mostly of simple oxides on GaN. A change of insulator within one group's values was 0.63 eV off, against 1.03 eV for predicting no change, but among the metal oxides alone it was hardly better than predicting no change. Barriers for electrons failed the same check (1.6 eV off, no better than no change), and oxynitrides, the interface's own dipole and the other properties are unchecked.", "properties": {"barrier for holes": {"bar": "missed, with an error in a change of 0.63 eV, where 0.5 was allowed and predicting no change gives 1.03", "least_change_taken_as_resolved": "0.65 eV"}}, "failed": {"barrier for electrons": "an error in a change of 1.63 eV, against a bar of 0.50 and 1.60 for predicting no change"}}, "known_limit": "Against 12 measured cases on GaN and SiC, ten of this method's conduction edges were within about 0.8 eV, as often high as low. MgO's was about 3 eV too low, and that of an oxide of Al and Ti 1.5 eV too high. So a change in the barrier for electrons between insulators was no better than predicting none.", "caveats": ["By our own rule, a cell is partly crystallised if its cations' strongest Bragg peak is over half a perfect crystal's. Glassy ones have 0.15 to 0.4 of it, and some lie between.", "The hybrid's gaps of these glasses can miss those of real films by about 2 eV either way. Silica's is 9.9 eV against a measured 8.9 (Afanas'ev and Stesmans, 2000), and MgO's barriers on GaN are 2.3 eV for holes and 0.1 for electrons, against a measured 1.2 and 2.8 (Supardan and colleagues, 2019)."], "against_photoemission": "This very pair wasn't compared. In the check's SiO₂ on GaN, the barrier for holes is within 0.1 eV of the median of 2 series of measurements (whose values span 1.2 eV). Nitrogen moves the valence edge, and this design may miss by another amount.", "quench_ps": 13.8, "partly_crystallised": false, "strongest_bragg_peak_of_the_cations": 0.164, "barriers_ev": {"electrons": 3.448, "holes": 0.626}, "r2scan_gap_at_one_k_point_ev": 1.112, "largest_force_left_ev_angstrom": 0.088, "structure_from_learned_potential": {"lattice_angstrom": [[9.567, 5.524, 0.0], [-9.567, 5.524, 0.0], [0.0, 0.0, 47.556]], "sites_fractional": [["Ga", 0.0008, 0.504, 0.5893], ["Ga", 0.1748, 0.84, 0.5914], ["Ga", 0.0019, 0.0028, 0.5886], ["Ga", 0.167, 0.3318, 0.586], ["Ga", 0.349, 0.6717, 0.592], ["Ga", 0.3392, 0.1649, 0.5893], ["Ga", 0.5104, 0.5016, 0.5892], ["Ga", 0.6644, 0.8311, 0.5851], ["Ga", 0.4882, 0.9922, 0.5906], ["Ga", 0.6695, 0.3354, 0.5909], ["Ga", 0.8443, 0.6738, 0.59], ["Ga", 0.831, 0.1661, 0.5895], ["N", 0.1767, 0.6707, 0.5788], ["N", 0.3322, 0.9985, 0.5747], ["N", 0.1722, 0.1666, 0.5756], ["N", 0.3391, 0.4994, 0.5774], ["N", 0.5041, 0.8374, 0.5746], ["N", 0.5029, 0.3344, 0.5766], ["N", 0.6725, 0.6684, 0.5763], ["N", 0.832, 0.9991, 0.5756], ["N", 0.6607, 0.1626, 0.5786], ["N", 0.8326, 0.5025, 0.5758], ["N", 0.0093, 0.8381, 0.5758], ["N", 0.999, 0.3354, 0.5759], ["Ga", 0.1686, 0.6681, 0.5365], ["Ga", 0.3325, 0.999, 0.5346], ["Ga", 0.1679, 0.1658, 0.5348], ["Ga", 0.3347, 0.501, 0.5355], ["Ga", 0.4996, 0.8341, 0.5343], ["Ga", 0.5004, 0.3331, 0.5354], ["Ga", 0.6679, 0.6663, 0.5347], ["Ga", 0.8338, 0.0005, 0.5345], ["Ga", 0.665, 0.1658, 0.5362], ["Ga", 0.8329, 0.5003, 0.5353], ["Ga", 0.0019, 0.8338, 0.5352], ["Ga", 0.9992, 0.3341, 0.5349], ["N", 0.0, 0.5, 0.5219], ["N", 0.1667, 0.8333, 0.5219], ["N", 0.0, 0.0, 0.5219], ["N", 0.1667, 0.3333, 0.5219], ["N", 0.3333, 0.6667, 0.5219], ["N", 0.3333, 0.1667, 0.5219], ["N", 0.5, 0.5, 0.5219], ["N", 0.6667, 0.8333, 0.5219], ["N", 0.5, 0.0, 0.5219], ["N", 0.6667, 0.3333, 0.5219], ["N", 0.8333, 0.6667, 0.5219], ["N", 0.8333, 0.1667, 0.5219], ["Ga", 0.0, 0.5, 0.4808], ["Ga", 0.1667, 0.8333, 0.4808], ["Ga", 0.0, 0.0, 0.4808], ["Ga", 0.1667, 0.3333, 0.4808], ["Ga", 0.3333, 0.6667, 0.4808], ["Ga", 0.3333, 0.1667, 0.4808], ["Ga", 0.5, 0.5, 0.4808], ["Ga", 0.6667, 0.8333, 0.4808], ["Ga", 0.5, 0.0, 0.4808], ["Ga", 0.6667, 0.3333, 0.4808], ["Ga", 0.8333, 0.6667, 0.4808], ["Ga", 0.8333, 0.1667, 0.4808], ["N", 0.1667, 0.6667, 0.4673], ["N", 0.3333, 1.0, 0.4673], ["N", 0.1667, 0.1667, 0.4673], ["N", 0.3333, 0.5, 0.4673], ["N", 0.5, 0.8333, 0.4673], ["N", 0.5, 0.3333, 0.4673], ["N", 0.6667, 0.6667, 0.4673], ["N", 0.8333, 1.0, 0.4673], ["N", 0.6667, 0.1667, 0.4673], ["N", 0.8333, 0.5, 0.4673], ["N", 0.0, 0.8333, 0.4673], ["N", 1.0, 0.3333, 0.4673], ["Ga", 0.1667, 0.6667, 0.4262], ["Ga", 0.3333, 1.0, 0.4262], ["Ga", 0.1667, 0.1667, 0.4262], ["Ga", 0.3333, 0.5, 0.4262], ["Ga", 0.5, 0.8333, 0.4262], ["Ga", 0.5, 0.3333, 0.4262], ["Ga", 0.6667, 0.6667, 0.4262], ["Ga", 0.8333, 1.0, 0.4262], ["Ga", 0.6667, 0.1667, 0.4262], ["Ga", 0.8333, 0.5, 0.4262], ["Ga", 0.0, 0.8333, 0.4262], ["Ga", 1.0, 0.3333, 0.4262], ["N", 0.0, 0.5, 0.4127], ["N", 0.1667, 0.8333, 0.4127], ["N", 0.0, 0.0, 0.4127], ["N", 0.1667, 0.3333, 0.4127], ["N", 0.3333, 0.6667, 0.4127], ["N", 0.3333, 0.1667, 0.4127], ["N", 0.5, 0.5, 0.4127], ["N", 0.6667, 0.8333, 0.4127], ["N", 0.5, 0.0, 0.4127], ["N", 0.6667, 0.3333, 0.4127], ["N", 0.8333, 0.6667, 0.4127], ["N", 0.8333, 0.1667, 0.4127], ["Ga", 0.0, 0.5, 0.3715], ["Ga", 0.1667, 0.8333, 0.3715], ["Ga", 0.0, 0.0, 0.3715], ["Ga", 0.1667, 0.3333, 0.3715], ["Ga", 0.3333, 0.6667, 0.3715], ["Ga", 0.3333, 0.1667, 0.3715], ["Ga", 0.5, 0.5, 0.3715], ["Ga", 0.6667, 0.8333, 0.3715], ["Ga", 0.5, 0.0, 0.3715], ["Ga", 0.6667, 0.3333, 0.3715], ["Ga", 0.8333, 0.6667, 0.3715], ["Ga", 0.8333, 0.1667, 0.3715], ["N", 0.1667, 0.6667, 0.3581], ["N", 0.3333, 1.0, 0.3581], ["N", 0.1667, 0.1667, 0.3581], ["N", 0.3333, 0.5, 0.3581], ["N", 0.5, 0.8333, 0.3581], ["N", 0.5, 0.3333, 0.3581], ["N", 0.6667, 0.6667, 0.3581], ["N", 0.8333, 1.0, 0.3581], ["N", 0.6667, 0.1667, 0.3581], ["N", 0.8333, 0.5, 0.3581], ["N", 0.0, 0.8333, 0.3581], ["N", 1.0, 0.3333, 0.3581], ["H", 0.3333, 1.0, 0.3366], ["H", 0.1667, 0.1667, 0.3366], ["H", 0.3333, 0.5, 0.3366], ["H", 0.5, 0.8333, 0.3366], ["H", 0.6667, 0.6667, 0.3366], ["H", 0.6667, 0.1667, 0.3366], ["H", 0.8333, 0.5, 0.3366], ["H", 0.0, 0.8333, 0.3366], ["H", 1.0, 0.3333, 0.3366], ["Ga", 0.998, 0.4993, 0.0015], ["Ga", 0.1724, 0.8354, 0.9997], ["Ga", 0.0013, 0.9998, 0.0039], ["Ga", 0.1658, 0.326, 0.9992], ["Ga", 0.3316, 0.6669, 0.0064], ["Ga", 0.334, 0.1615, 0.9998], ["Ga", 0.4879, 0.5011, 0.9956], ["Ga", 0.6663, 0.836, 0.9992], ["Ga", 0.503, 0.0043, 0.0018], ["Ga", 0.6673, 0.3375, 0.9984], ["Ga", 0.8303, 0.6724, 0.0001], ["Ga", 0.8337, 0.1683, 0.9984], ["N", 0.1641, 0.6652, 0.0141], ["N", 0.3361, 0.9999, 0.0154], ["N", 0.1692, 0.1658, 0.0146], ["N", 0.3259, 0.4961, 0.0136], ["N", 0.4998, 0.8329, 0.0141], ["N", 0.4979, 0.3376, 0.0105], ["N", 0.6556, 0.6631, 0.0123], ["N", 0.8345, 0.0027, 0.0143], ["N", 0.6701, 0.1727, 0.0141], ["N", 0.8321, 0.5059, 0.0134], ["N", 0.0045, 0.8333, 0.0138], ["N", 0.0022, 0.3307, 0.0129], ["Ga", 0.1651, 0.6667, 0.0554], ["Ga", 0.3337, 0.0002, 0.0552], ["Ga", 0.1677, 0.1669, 0.0551], ["Ga", 0.3329, 0.4977, 0.055], ["Ga", 0.5017, 0.8348, 0.0554], ["Ga", 0.5002, 0.3344, 0.0531], ["Ga", 0.6642, 0.6656, 0.0536], ["Ga", 0.8331, 0.001, 0.0549], ["Ga", 0.6679, 0.1683, 0.0545], ["Ga", 0.8323, 0.5006, 0.0543], ["Ga", 0.0008, 0.8326, 0.0548], ["Ga", 0.0001, 0.3318, 0.0542], ["N", 0.0, 0.5, 0.0681], ["N", 0.1667, 0.8333, 0.0681], ["N", 0.0, 0.0, 0.0681], ["N", 0.1667, 0.3333, 0.0681], ["N", 0.3333, 0.6667, 0.0681], ["N", 0.3333, 0.1667, 0.0681], ["N", 0.5, 0.5, 0.0681], ["N", 0.6667, 0.8333, 0.0681], ["N", 0.5, 0.0, 0.0681], ["N", 0.6667, 0.3333, 0.0681], ["N", 0.8333, 0.6667, 0.0681], ["N", 0.8333, 0.1667, 0.0681], ["Ga", 0.0, 0.5, 0.1092], ["Ga", 0.1667, 0.8333, 0.1092], ["Ga", 0.0, 0.0, 0.1092], ["Ga", 0.1667, 0.3333, 0.1092], ["Ga", 0.3333, 0.6667, 0.1092], ["Ga", 0.3333, 0.1667, 0.1092], ["Ga", 0.5, 0.5, 0.1092], ["Ga", 0.6667, 0.8333, 0.1092], ["Ga", 0.5, 0.0, 0.1092], ["Ga", 0.6667, 0.3333, 0.1092], ["Ga", 0.8333, 0.6667, 0.1092], ["Ga", 0.8333, 0.1667, 0.1092], ["N", 0.1667, 0.6667, 0.1227], ["N", 0.3333, 1.0, 0.1227], ["N", 0.1667, 0.1667, 0.1227], ["N", 0.3333, 0.5, 0.1227], ["N", 0.5, 0.8333, 0.1227], ["N", 0.5, 0.3333, 0.1227], ["N", 0.6667, 0.6667, 0.1227], ["N", 0.8333, 1.0, 0.1227], ["N", 0.6667, 0.1667, 0.1227], ["N", 0.8333, 0.5, 0.1227], ["N", 0.0, 0.8333, 0.1227], ["N", 1.0, 0.3333, 0.1227], ["Ga", 0.1667, 0.6667, 0.1638], ["Ga", 0.3333, 1.0, 0.1638], ["Ga", 0.1667, 0.1667, 0.1638], ["Ga", 0.3333, 0.5, 0.1638], ["Ga", 0.5, 0.8333, 0.1638], ["Ga", 0.5, 0.3333, 0.1638], ["Ga", 0.6667, 0.6667, 0.1638], ["Ga", 0.8333, 1.0, 0.1638], ["Ga", 0.6667, 0.1667, 0.1638], ["Ga", 0.8333, 0.5, 0.1638], ["Ga", 0.0, 0.8333, 0.1638], ["Ga", 1.0, 0.3333, 0.1638], ["N", 0.0, 0.5, 0.1773], ["N", 0.1667, 0.8333, 0.1773], ["N", 0.0, 0.0, 0.1773], ["N", 0.1667, 0.3333, 0.1773], ["N", 0.3333, 0.6667, 0.1773], ["N", 0.3333, 0.1667, 0.1773], ["N", 0.5, 0.5, 0.1773], ["N", 0.6667, 0.8333, 0.1773], ["N", 0.5, 0.0, 0.1773], ["N", 0.6667, 0.3333, 0.1773], ["N", 0.8333, 0.6667, 0.1773], ["N", 0.8333, 0.1667, 0.1773], ["Ga", 0.0, 0.5, 0.2185], ["Ga", 0.1667, 0.8333, 0.2185], ["Ga", 0.0, 0.0, 0.2185], ["Ga", 0.1667, 0.3333, 0.2185], ["Ga", 0.3333, 0.6667, 0.2185], ["Ga", 0.3333, 0.1667, 0.2185], ["Ga", 0.5, 0.5, 0.2185], ["Ga", 0.6667, 0.8333, 0.2185], ["Ga", 0.5, 0.0, 0.2185], ["Ga", 0.6667, 0.3333, 0.2185], ["Ga", 0.8333, 0.6667, 0.2185], ["Ga", 0.8333, 0.1667, 0.2185], ["N", 0.1667, 0.6667, 0.2319], ["N", 0.3333, 1.0, 0.2319], ["N", 0.1667, 0.1667, 0.2319], ["N", 0.3333, 0.5, 0.2319], ["N", 0.5, 0.8333, 0.2319], ["N", 0.5, 0.3333, 0.2319], ["N", 0.6667, 0.6667, 0.2319], ["N", 0.8333, 1.0, 0.2319], ["N", 0.6667, 0.1667, 0.2319], ["N", 0.8333, 0.5, 0.2319], ["N", 0.0, 0.8333, 0.2319], ["N", 1.0, 0.3333, 0.2319], ["H", 0.3333, 1.0, 0.2534], ["H", 0.1667, 0.1667, 0.2534], ["H", 0.3333, 0.5, 0.2534], ["H", 0.5, 0.8333, 0.2534], ["H", 0.6667, 0.6667, 0.2534], ["H", 0.6667, 0.1667, 0.2534], ["H", 0.8333, 0.5, 0.2534], ["H", 0.0, 0.8333, 0.2534], ["H", 1.0, 0.3333, 0.2534], ["O", 0.855, 0.6255, 0.9162], ["O", 0.8527, 0.1646, 0.6275], ["O", 0.3707, 0.0234, 0.7536], ["O", 0.7604, 0.7028, 0.7037], ["O", 0.5513, 0.668, 0.6765], ["O", 0.8658, 0.9422, 0.7237], ["Si", 0.1428, 0.1016, 0.7538], ["Al", 0.4723, 0.7181, 0.7024], ["Si", 0.0301, 0.5433, 0.8504], ["O", 0.6366, 0.6535, 0.8981], ["N", 0.3113, 0.2322, 0.7595], ["O", 0.5754, 0.2803, 0.7672], ["O", 0.2986, 0.9566, 0.6764], ["Si", 0.0045, 0.4668, 0.7898], ["O", 0.5199, 0.7872, 0.8713], ["O", 0.2244, 0.8333, 0.9632], ["O", 0.7832, 0.0994, 0.7488], ["Si", 0.3472, 0.9821, 0.951], ["O", 0.9805, 0.4725, 0.9638], ["Al", 0.2863, 0.842, 0.7577], ["N", 0.0945, 0.4432, 0.8689], ["N", 0.8715, 0.1784, 0.8871], ["Si", 0.4316, 0.1868, 0.7508], ["O", 0.3808, 0.8775, 0.6221], ["N", 0.2965, 0.1034, 0.9616], ["Si", 0.2841, 0.4991, 0.7944], ["N", 0.187, 0.8187, 0.7913], ["O", 0.1475, 0.1126, 0.9155], ["Si", 0.739, 0.5491, 0.6972], ["O", 0.6761, 0.038, 0.8566], ["Si", 0.0264, 0.5397, 0.6558], ["O", 0.1967, 0.2828, 0.9608], ["O", 0.4442, 0.6504, 0.7354], ["O", 0.6391, 0.9958, 0.9151], ["O", 0.4161, 0.8313, 0.8239], ["O", 0.4086, 0.8048, 0.7703], ["Si", 0.24, 0.7848, 0.6879], ["O", 0.1498, 0.9103, 0.632], ["Si", 0.4835, 0.5841, 0.6486], ["N", 0.7026, 0.8977, 0.9611], ["Si", 0.8801, 0.599, 0.7554], ["N", 0.5817, 0.4189, 0.6829], ["Si", 0.4321, 0.0817, 0.8895], ["O", 0.9739, 0.5429, 0.6249], ["Si", 0.8376, 0.3471, 0.9512], ["N", 0.0408, 0.2455, 0.6715], ["Si", 0.93, 0.2835, 0.6909], ["N", 0.4595, 0.6907, 0.6259], ["N", 0.4533, 0.6181, 0.7958], ["Si", 0.696, 0.1106, 0.891], ["Si", 0.0505, 0.8493, 0.7891], ["O", 0.8009, 0.9321, 0.6723], ["O", 0.9515, 0.4808, 0.821], ["N", 0.3717, 0.598, 0.9095], ["O", 0.0023, 0.0134, 0.9622], ["O", 0.6202, 0.9029, 0.7103], ["Si", 0.8036, 0.7242, 0.9005], ["N", 0.2312, 0.812, 0.7214], ["O", 0.8787, 0.759, 0.8703], ["Si", 0.4968, 0.8927, 0.853], ["Si", 0.8511, 0.8082, 0.8402], ["O", 0.1331, 0.2911, 0.6245], ["Si", 0.8619, 0.8624, 0.6951], ["O", 0.8869, 0.3914, 0.9152], ["O", 0.4522, 0.5357, 0.8574], ["O", 0.0456, 0.1674, 0.7496], ["Si", 0.5943, 0.4285, 0.7793], ["O", 0.7733, 0.15, 0.6881], ["O", 0.8583, 0.8703, 0.9174], ["Si", 0.9454, 0.233, 0.7525], ["Si", 0.3554, 0.3935, 0.746], ["O", 0.7591, 0.5355, 0.7787], ["Si", 0.4953, 0.6372, 0.8841], ["Si", 0.8589, 0.095, 0.8551], ["Si", 0.9867, 0.8739, 0.6417], ["O", 0.6719, 0.351, 0.6289], ["O", 0.9746, 0.2169, 0.8361], ["N", 0.1281, 0.6552, 0.9071], ["Al", 0.3978, 0.2966, 0.6921], ["O", 0.4231, 0.5191, 0.9597], ["O", 0.3891, 0.1343, 0.6247], ["Si", 0.6963, 0.9895, 0.6799], ["O", 0.699, 0.7165, 0.8286], ["Si", 0.1661, 0.1272, 0.9495], ["Si", 0.9821, 0.1538, 0.6399], ["Si", 0.265, 0.224, 0.8937], ["Si", 0.4439, 0.8152, 0.6457], ["O", 0.0972, 0.0089, 0.7823], ["Si", 0.8396, 0.8776, 0.9509], ["O", 0.3571, 0.9942, 0.9169], ["N", 0.3651, 0.7518, 0.6772], ["O", 0.2519, 0.433, 0.7634], ["O", 0.8688, 0.9611, 0.8487], ["Si", 0.6592, 0.02, 0.9496], ["O", 0.7034, 0.3596, 0.96], ["O", 0.5367, 0.4249, 0.81], ["N", 0.1386, 0.4022, 0.921], ["O", 0.9668, 0.815, 0.8187], ["O", 0.5235, 0.4777, 0.7543], ["N", 0.9651, 0.3118, 0.7822], ["Si", 0.7362, 0.9458, 0.7387], ["O", 0.1609, 0.5145, 0.6503], ["O", 0.5748, 0.5239, 0.6309], ["Al", 0.5371, 0.5705, 0.8244], ["O", 0.8121, 0.5637, 0.6657], ["O", 0.9255, 0.4121, 0.6761], ["Si", 0.6612, 0.4526, 0.6508], ["O", 0.9952, 0.5576, 0.7643], ["O", 0.2758, 0.1667, 0.6686], ["O", 0.6605, 0.8318, 0.7628], ["N", 0.99, 0.0164, 0.6282], ["O", 0.8677, 0.7389, 0.6261], ["O", 0.428, 0.1816, 0.7152], ["O", 0.141, 0.0189, 0.7258], ["O", 0.5932, 0.9542, 0.6538], ["O", 0.9563, 0.7656, 0.7612], ["Si", 0.2077, 0.5654, 0.9039], ["O", 0.3307, 0.3807, 0.7127], ["Si", 0.3149, 0.4454, 0.9333], ["Si", 0.4928, 0.7224, 0.7667], ["O", 0.6044, 0.1871, 0.8913], ["O", 0.9118, 0.5348, 0.8711], ["Si", 0.2507, 0.7483, 0.8134], ["O", 0.3433, 0.436, 0.6569], ["N", 0.8075, 0.1813, 0.9576], ["O", 0.3587, 0.1673, 0.879], ["O", 0.817, 0.5315, 0.7246], ["O", 0.0951, 0.6889, 0.6713], ["O", 0.4204, 0.9699, 0.8661], ["Si", 0.9573, 0.5739, 0.9041], ["Al", 0.2789, 0.9979, 0.7154], ["N", 0.5071, 0.0068, 0.9622], ["O", 0.99, 0.875, 0.676], ["O", 0.1821, 0.2527, 0.8689], ["O", 0.1917, 0.5824, 0.7978], ["Si", 0.9966, 0.335, 0.9004], ["O", 0.3637, 0.355, 0.9136], ["O", 0.9725, 0.3217, 0.723], ["Si", 0.2845, 0.0498, 0.6501], ["Si", 0.1793, 0.3818, 0.6545], ["Si", 0.1301, 0.3305, 0.8477], ["O", 0.1675, 0.693, 0.8434], ["O", 0.8299, 0.7425, 0.9653], ["O", 0.2293, 0.3939, 0.821]]}, "structure_after_r2scan": {"lattice_angstrom": [[9.567, 5.524, 0.0], [-9.567, 5.524, 0.0], [0.0, 0.0, 47.556]], "sites_fractional": [["Ga", 0.0004, 0.5044, 0.5894], ["Ga", 0.1739, 0.8396, 0.5916], ["Ga", 0.0011, 0.0023, 0.5893], ["Ga", 0.1671, 0.332, 0.5862], ["Ga", 0.3501, 0.6729, 0.5921], ["Ga", 0.3386, 0.1641, 0.5894], ["Ga", 0.5106, 0.5007, 0.5893], ["Ga", 0.6608, 0.8281, 0.5872], ["Ga", 0.488, 0.9922, 0.5907], ["Ga", 0.6696, 0.3351, 0.591], ["Ga", 0.8436, 0.6737, 0.5903], ["Ga", 0.8312, 0.1651, 0.59], ["N", 0.177, 0.6708, 0.5787], ["N", 0.3317, 0.9979, 0.5747], ["N", 0.1717, 0.1663, 0.5757], ["N", 0.3395, 0.4996, 0.5775], ["N", 0.5038, 0.8377, 0.5745], ["N", 0.5026, 0.3335, 0.5766], ["N", 0.6718, 0.668, 0.5764], ["N", 0.8301, 0.9969, 0.5762], ["N", 0.6615, 0.1627, 0.5786], ["N", 0.8322, 0.5027, 0.5757], ["N", 0.0088, 0.8382, 0.576], ["N", 0.9991, 0.3356, 0.5761], ["Ga", 0.1688, 0.6683, 0.5366], ["Ga", 0.3325, 0.9989, 0.5348], ["Ga", 0.1677, 0.1657, 0.535], ["Ga", 0.3348, 0.501, 0.5356], ["Ga", 0.5001, 0.8344, 0.5345], ["Ga", 0.5003, 0.3331, 0.5355], ["Ga", 0.6681, 0.6669, 0.5351], ["Ga", 0.833, 0.9997, 0.5352], ["Ga", 0.6651, 0.1656, 0.5364], ["Ga", 0.8327, 0.5005, 0.5354], ["Ga", 0.0018, 0.8339, 0.5355], ["Ga", 0.999, 0.3341, 0.5351], ["N", 0.0, 0.5, 0.5219], ["N", 0.1667, 0.8333, 0.5219], ["N", 0.0, 0.0, 0.5219], ["N", 0.1667, 0.3333, 0.5219], ["N", 0.3333, 0.6667, 0.5219], ["N", 0.3333, 0.1667, 0.5219], ["N", 0.5, 0.5, 0.5219], ["N", 0.6667, 0.8333, 0.5219], ["N", 0.5, 0.0, 0.5219], ["N", 0.6667, 0.3333, 0.5219], ["N", 0.8333, 0.6667, 0.5219], ["N", 0.8333, 0.1667, 0.5219], ["Ga", 0.0, 0.5, 0.4808], ["Ga", 0.1667, 0.8333, 0.4808], ["Ga", 0.0, 0.0, 0.4808], ["Ga", 0.1667, 0.3333, 0.4808], ["Ga", 0.3333, 0.6667, 0.4808], ["Ga", 0.3333, 0.1667, 0.4808], ["Ga", 0.5, 0.5, 0.4808], ["Ga", 0.6667, 0.8333, 0.4808], ["Ga", 0.5, 0.0, 0.4808], ["Ga", 0.6667, 0.3333, 0.4808], ["Ga", 0.8333, 0.6667, 0.4808], ["Ga", 0.8333, 0.1667, 0.4808], ["N", 0.1667, 0.6667, 0.4673], ["N", 0.3333, 1.0, 0.4673], ["N", 0.1667, 0.1667, 0.4673], ["N", 0.3333, 0.5, 0.4673], ["N", 0.5, 0.8333, 0.4673], ["N", 0.5, 0.3333, 0.4673], ["N", 0.6667, 0.6667, 0.4673], ["N", 0.8333, 1.0, 0.4673], ["N", 0.6667, 0.1667, 0.4673], ["N", 0.8333, 0.5, 0.4673], ["N", 0.0, 0.8333, 0.4673], ["N", 1.0, 0.3333, 0.4673], ["Ga", 0.1667, 0.6667, 0.4262], ["Ga", 0.3333, 1.0, 0.4262], ["Ga", 0.1667, 0.1667, 0.4262], ["Ga", 0.3333, 0.5, 0.4262], ["Ga", 0.5, 0.8333, 0.4262], ["Ga", 0.5, 0.3333, 0.4262], ["Ga", 0.6667, 0.6667, 0.4262], ["Ga", 0.8333, 1.0, 0.4262], ["Ga", 0.6667, 0.1667, 0.4262], ["Ga", 0.8333, 0.5, 0.4262], ["Ga", 0.0, 0.8333, 0.4262], ["Ga", 1.0, 0.3333, 0.4262], ["N", 0.0, 0.5, 0.4127], ["N", 0.1667, 0.8333, 0.4127], ["N", 0.0, 0.0, 0.4127], ["N", 0.1667, 0.3333, 0.4127], ["N", 0.3333, 0.6667, 0.4127], ["N", 0.3333, 0.1667, 0.4127], ["N", 0.5, 0.5, 0.4127], ["N", 0.6667, 0.8333, 0.4127], ["N", 0.5, 0.0, 0.4127], ["N", 0.6667, 0.3333, 0.4127], ["N", 0.8333, 0.6667, 0.4127], ["N", 0.8333, 0.1667, 0.4127], ["Ga", 0.0, 0.5, 0.3715], ["Ga", 0.1667, 0.8333, 0.3715], ["Ga", 0.0, 0.0, 0.3715], ["Ga", 0.1667, 0.3333, 0.3715], ["Ga", 0.3333, 0.6667, 0.3715], ["Ga", 0.3333, 0.1667, 0.3715], ["Ga", 0.5, 0.5, 0.3715], ["Ga", 0.6667, 0.8333, 0.3715], ["Ga", 0.5, 0.0, 0.3715], ["Ga", 0.6667, 0.3333, 0.3715], ["Ga", 0.8333, 0.6667, 0.3715], ["Ga", 0.8333, 0.1667, 0.3715], ["N", 0.1667, 0.6667, 0.3581], ["N", 0.3333, 1.0, 0.3581], ["N", 0.1667, 0.1667, 0.3581], ["N", 0.3333, 0.5, 0.3581], ["N", 0.5, 0.8333, 0.3581], ["N", 0.5, 0.3333, 0.3581], ["N", 0.6667, 0.6667, 0.3581], ["N", 0.8333, 1.0, 0.3581], ["N", 0.6667, 0.1667, 0.3581], ["N", 0.8333, 0.5, 0.3581], ["N", 0.0, 0.8333, 0.3581], ["N", 1.0, 0.3333, 0.3581], ["H", 0.3333, 1.0, 0.3366], ["H", 0.1667, 0.1667, 0.3366], ["H", 0.3333, 0.5, 0.3366], ["H", 0.5, 0.8333, 0.3366], ["H", 0.6667, 0.6667, 0.3366], ["H", 0.6667, 0.1667, 0.3366], ["H", 0.8333, 0.5, 0.3366], ["H", 0.0, 0.8333, 0.3366], ["H", 1.0, 0.3333, 0.3366], ["Ga", 0.996, 0.4978, 0.0014], ["Ga", 0.171, 0.8342, 0.9998], ["Ga", 0.9992, 0.9987, 0.0037], ["Ga", 0.1635, 0.3237, 0.9991], ["Ga", 0.33, 0.6655, 0.0056], ["Ga", 0.331, 0.1595, 0.9997], ["Ga", 0.485, 0.5002, 0.9953], ["Ga", 0.6645, 0.8352, 0.9991], ["Ga", 0.5014, 0.0036, 0.0016], ["Ga", 0.6656, 0.3364, 0.9984], ["Ga", 0.8285, 0.6712, 0.0001], ["Ga", 0.8318, 0.1674, 0.9981], ["N", 0.1627, 0.6638, 0.014], ["N", 0.3347, 0.9989, 0.0155], ["N", 0.1671, 0.1638, 0.0148], ["N", 0.3238, 0.4948, 0.0136], ["N", 0.498, 0.8318, 0.0139], ["N", 0.4961, 0.3366, 0.0103], ["N", 0.6537, 0.6622, 0.0123], ["N", 0.833, 0.0022, 0.0142], ["N", 0.6687, 0.172, 0.0141], ["N", 0.8304, 0.505, 0.0134], ["N", 0.0029, 0.8326, 0.0138], ["N", 0.0003, 0.3293, 0.0129], ["Ga", 0.1651, 0.6666, 0.0552], ["Ga", 0.3336, 0.0002, 0.0552], ["Ga", 0.1674, 0.1667, 0.0551], ["Ga", 0.3325, 0.4977, 0.0548], ["Ga", 0.5013, 0.8345, 0.0552], ["Ga", 0.5, 0.3344, 0.0529], ["Ga", 0.6639, 0.6655, 0.0535], ["Ga", 0.8331, 0.0012, 0.0547], ["Ga", 0.6677, 0.1682, 0.0544], ["Ga", 0.8321, 0.5006, 0.0543], ["Ga", 0.0007, 0.8327, 0.0547], ["Ga", 0.9999, 0.3315, 0.054], ["N", 0.0, 0.5, 0.0681], ["N", 0.1667, 0.8333, 0.0681], ["N", 0.0, 0.0, 0.0681], ["N", 0.1667, 0.3333, 0.0681], ["N", 0.3333, 0.6667, 0.0681], ["N", 0.3333, 0.1667, 0.0681], ["N", 0.5, 0.5, 0.0681], ["N", 0.6667, 0.8333, 0.0681], ["N", 0.5, 0.0, 0.0681], ["N", 0.6667, 0.3333, 0.0681], ["N", 0.8333, 0.6667, 0.0681], ["N", 0.8333, 0.1667, 0.0681], ["Ga", 0.0, 0.5, 0.1092], ["Ga", 0.1667, 0.8333, 0.1092], ["Ga", 0.0, 0.0, 0.1092], ["Ga", 0.1667, 0.3333, 0.1092], ["Ga", 0.3333, 0.6667, 0.1092], ["Ga", 0.3333, 0.1667, 0.1092], ["Ga", 0.5, 0.5, 0.1092], ["Ga", 0.6667, 0.8333, 0.1092], ["Ga", 0.5, 0.0, 0.1092], ["Ga", 0.6667, 0.3333, 0.1092], ["Ga", 0.8333, 0.6667, 0.1092], ["Ga", 0.8333, 0.1667, 0.1092], ["N", 0.1667, 0.6667, 0.1227], ["N", 0.3333, 1.0, 0.1227], ["N", 0.1667, 0.1667, 0.1227], ["N", 0.3333, 0.5, 0.1227], ["N", 0.5, 0.8333, 0.1227], ["N", 0.5, 0.3333, 0.1227], ["N", 0.6667, 0.6667, 0.1227], ["N", 0.8333, 1.0, 0.1227], ["N", 0.6667, 0.1667, 0.1227], ["N", 0.8333, 0.5, 0.1227], ["N", 0.0, 0.8333, 0.1227], ["N", 1.0, 0.3333, 0.1227], ["Ga", 0.1667, 0.6667, 0.1638], ["Ga", 0.3333, 1.0, 0.1638], ["Ga", 0.1667, 0.1667, 0.1638], ["Ga", 0.3333, 0.5, 0.1638], ["Ga", 0.5, 0.8333, 0.1638], ["Ga", 0.5, 0.3333, 0.1638], ["Ga", 0.6667, 0.6667, 0.1638], ["Ga", 0.8333, 1.0, 0.1638], ["Ga", 0.6667, 0.1667, 0.1638], ["Ga", 0.8333, 0.5, 0.1638], ["Ga", 0.0, 0.8333, 0.1638], ["Ga", 1.0, 0.3333, 0.1638], ["N", 0.0, 0.5, 0.1773], ["N", 0.1667, 0.8333, 0.1773], ["N", 0.0, 0.0, 0.1773], ["N", 0.1667, 0.3333, 0.1773], ["N", 0.3333, 0.6667, 0.1773], ["N", 0.3333, 0.1667, 0.1773], ["N", 0.5, 0.5, 0.1773], ["N", 0.6667, 0.8333, 0.1773], ["N", 0.5, 0.0, 0.1773], ["N", 0.6667, 0.3333, 0.1773], ["N", 0.8333, 0.6667, 0.1773], ["N", 0.8333, 0.1667, 0.1773], ["Ga", 0.0, 0.5, 0.2185], ["Ga", 0.1667, 0.8333, 0.2185], ["Ga", 0.0, 0.0, 0.2185], ["Ga", 0.1667, 0.3333, 0.2185], ["Ga", 0.3333, 0.6667, 0.2185], ["Ga", 0.3333, 0.1667, 0.2185], ["Ga", 0.5, 0.5, 0.2185], ["Ga", 0.6667, 0.8333, 0.2185], ["Ga", 0.5, 0.0, 0.2185], ["Ga", 0.6667, 0.3333, 0.2185], ["Ga", 0.8333, 0.6667, 0.2185], ["Ga", 0.8333, 0.1667, 0.2185], ["N", 0.1667, 0.6667, 0.2319], ["N", 0.3333, 1.0, 0.2319], ["N", 0.1667, 0.1667, 0.2319], ["N", 0.3333, 0.5, 0.2319], ["N", 0.5, 0.8333, 0.2319], ["N", 0.5, 0.3333, 0.2319], ["N", 0.6667, 0.6667, 0.2319], ["N", 0.8333, 1.0, 0.2319], ["N", 0.6667, 0.1667, 0.2319], ["N", 0.8333, 0.5, 0.2319], ["N", 0.0, 0.8333, 0.2319], ["N", 1.0, 0.3333, 0.2319], ["H", 0.3333, 1.0, 0.2534], ["H", 0.1667, 0.1667, 0.2534], ["H", 0.3333, 0.5, 0.2534], ["H", 0.5, 0.8333, 0.2534], ["H", 0.6667, 0.6667, 0.2534], ["H", 0.6667, 0.1667, 0.2534], ["H", 0.8333, 0.5, 0.2534], ["H", 0.0, 0.8333, 0.2534], ["H", 1.0, 0.3333, 0.2534], ["O", 0.8485, 0.6202, 0.9157], ["O", 0.8565, 0.167, 0.6278], ["O", 0.3663, 0.0188, 0.7536], ["O", 0.7605, 0.7015, 0.7035], ["O", 0.557, 0.6732, 0.6762], ["O", 0.8649, 0.9367, 0.7249], ["Si", 0.1413, 0.1002, 0.7529], ["Al", 0.4761, 0.7198, 0.7023], ["Si", 0.0259, 0.5396, 0.8499], ["O", 0.6335, 0.6526, 0.8976], ["N", 0.3098, 0.2292, 0.7596], ["O", 0.5718, 0.2732, 0.7684], ["O", 0.3015, 0.9573, 0.6764], ["Si", 0.0042, 0.4639, 0.7894], ["O", 0.5189, 0.7874, 0.8705], ["O", 0.2225, 0.8317, 0.9634], ["O", 0.7867, 0.1013, 0.7485], ["Si", 0.3442, 0.9801, 0.9507], ["O", 0.9765, 0.4687, 0.964], ["Al", 0.2826, 0.8372, 0.7576], ["N", 0.0916, 0.4408, 0.8689], ["N", 0.868, 0.1752, 0.8871], ["Si", 0.4299, 0.1829, 0.7512], ["O", 0.3835, 0.8789, 0.6223], ["N", 0.2923, 0.1003, 0.9617], ["Si", 0.2826, 0.498, 0.7941], ["N", 0.1828, 0.8167, 0.791], ["O", 0.1433, 0.1099, 0.9155], ["Si", 0.7387, 0.5477, 0.697], ["O", 0.6729, 0.0373, 0.8562], ["Si", 0.0271, 0.5432, 0.655], ["O", 0.1861, 0.2749, 0.9615], ["O", 0.4501, 0.6516, 0.7353], ["O", 0.6359, 0.9929, 0.9148], ["O", 0.4111, 0.8304, 0.8235], ["O", 0.4059, 0.8018, 0.7699], ["Si", 0.2424, 0.7844, 0.6877], ["O", 0.1496, 0.91, 0.6322], ["Si", 0.4889, 0.5881, 0.6485], ["N", 0.6999, 0.895, 0.961], ["Si", 0.8765, 0.5937, 0.7556], ["N", 0.582, 0.4179, 0.6826], ["Si", 0.4286, 0.0793, 0.8893], ["O", 0.9721, 0.5483, 0.6244], ["Si", 0.8343, 0.3445, 0.9509], ["N", 0.0448, 0.252, 0.6715], ["Si", 0.9331, 0.2885, 0.6911], ["N", 0.4707, 0.6982, 0.6253], ["N", 0.4516, 0.6172, 0.7958], ["Si", 0.6921, 0.1077, 0.8907], ["Si", 0.0464, 0.8472, 0.7886], ["O", 0.8067, 0.9383, 0.6733], ["O", 0.9486, 0.4773, 0.8205], ["N", 0.3684, 0.5969, 0.9084], ["O", 0.9985, 0.0073, 0.9622], ["O", 0.6228, 0.9058, 0.7106], ["Si", 0.8003, 0.7212, 0.8999], ["N", 0.2319, 0.8097, 0.7211], ["O", 0.8788, 0.7586, 0.8702], ["Si", 0.494, 0.8921, 0.8523], ["Si", 0.849, 0.8061, 0.84], ["O", 0.1372, 0.2916, 0.6245], ["Si", 0.8634, 0.862, 0.6957], ["O", 0.8829, 0.388, 0.9152], ["O", 0.4481, 0.5335, 0.8569], ["O", 0.0488, 0.1704, 0.7474], ["Si", 0.5928, 0.423, 0.7799], ["O", 0.7766, 0.1548, 0.6881], ["O", 0.8557, 0.8665, 0.9173], ["Si", 0.9489, 0.2351, 0.7522], ["Si", 0.3566, 0.3915, 0.7462], ["O", 0.758, 0.528, 0.7793], ["Si", 0.4931, 0.6373, 0.8832], ["Si", 0.8559, 0.0926, 0.8549], ["Si", 0.9865, 0.8742, 0.6421], ["O", 0.6724, 0.3502, 0.6289], ["O", 0.9716, 0.215, 0.8361], ["N", 0.1224, 0.6507, 0.9073], ["Al", 0.4, 0.2946, 0.6926], ["O", 0.4141, 0.5161, 0.9596], ["O", 0.3888, 0.1327, 0.6246], ["Si", 0.7001, 0.9938, 0.6806], ["O", 0.6968, 0.7111, 0.8288], ["Si", 0.1618, 0.1243, 0.9495], ["Si", 0.9856, 0.1563, 0.6404], ["Si", 0.2607, 0.221, 0.8937], ["Si", 0.4492, 0.8188, 0.6458], ["O", 0.0897, 0.0055, 0.7811], ["Si", 0.836, 0.8728, 0.9507], ["O", 0.3536, 0.992, 0.9168], ["N", 0.3678, 0.7512, 0.6769], ["O", 0.2537, 0.4333, 0.7631], ["O", 0.8635, 0.9579, 0.8485], ["Si", 0.6559, 0.0169, 0.9492], ["O", 0.7005, 0.3575, 0.96], ["O", 0.5344, 0.4206, 0.8105], ["N", 0.1363, 0.4005, 0.921], ["O", 0.9656, 0.8157, 0.8185], ["O", 0.5243, 0.4731, 0.7547], ["N", 0.9698, 0.3096, 0.7824], ["Si", 0.7372, 0.946, 0.7393], ["O", 0.1601, 0.5169, 0.6478], ["O", 0.5759, 0.5232, 0.6308], ["Al", 0.5344, 0.5671, 0.8242], ["O", 0.8132, 0.5636, 0.6656], ["O", 0.9299, 0.4168, 0.6758], ["Si", 0.6619, 0.4521, 0.6508], ["O", 0.9931, 0.5535, 0.7639], ["O", 0.2786, 0.1683, 0.6685], ["O", 0.6603, 0.8351, 0.7638], ["N", 0.9934, 0.0186, 0.6288], ["O", 0.8651, 0.7416, 0.6262], ["O", 0.4295, 0.1799, 0.7156], ["O", 0.1418, 0.017, 0.725], ["O", 0.5974, 0.9573, 0.6543], ["O", 0.9502, 0.7601, 0.7611], ["Si", 0.2032, 0.5629, 0.9029], ["O", 0.3343, 0.3804, 0.7128], ["Si", 0.3134, 0.4481, 0.9319], ["Si", 0.4925, 0.722, 0.7668], ["O", 0.6008, 0.1847, 0.8916], ["O", 0.907, 0.5297, 0.8706], ["Si", 0.2453, 0.7461, 0.8133], ["O", 0.3455, 0.4438, 0.6566], ["N", 0.8038, 0.1785, 0.9575], ["O", 0.3541, 0.1639, 0.879], ["O", 0.8128, 0.5268, 0.7246], ["O", 0.0989, 0.6922, 0.6704], ["O", 0.4171, 0.967, 0.8662], ["Si", 0.9526, 0.5712, 0.9035], ["Al", 0.2808, 0.9955, 0.7157], ["N", 0.5044, 0.0049, 0.9621], ["O", 0.99, 0.8735, 0.6763], ["O", 0.1776, 0.2501, 0.869], ["O", 0.1895, 0.5808, 0.7977], ["Si", 0.9937, 0.3324, 0.9004], ["O", 0.36, 0.3516, 0.9137], ["O", 0.9734, 0.3274, 0.7232], ["Si", 0.2851, 0.0493, 0.6503], ["Si", 0.1813, 0.3866, 0.6539], ["Si", 0.1275, 0.3284, 0.8474], ["O", 0.1626, 0.6902, 0.8433], ["O", 0.8257, 0.7376, 0.9652], ["O", 0.2274, 0.3925, 0.8209]]}, "definitions": "The barrier for holes is the channel's valence edge less the insulator's, and that for electrons is the insulator's conduction edge less the channel's. By our own rule, the glass's valence edge passes over one filled level for every 20 anions, which in oxides usually puts it 0.2 to 0.7 eV under the highest, and with nitrogen can put it further. Its conduction edge passes over up to as many empty levels that are spread over fewer than ten atoms.", "run_times": ["r²SCAN and HSE06 on the channel's crystal (4 atoms): 11 s on 16 vCPUs (Intel Xeon).", "melt, quench and vibrations of the glass with PET-MAD, 6 runs (119 atoms): 1,418 to 2,712 s each on 4 vCPUs (AMD EPYC, Intel Xeon).", "r²SCAN relaxation of the glass in the DFT code, 6 runs (119 atoms): 96 to 355 s each on 16 vCPUs (AMD EPYC, Intel Xeon).", "levels of the glass in the DFT code, once with HSE06 and twice with dielectric-dependent PBE0, 6 runs (119 atoms): 161 to 348 s each on 16 vCPUs (AMD EPYC, Intel Xeon).", "melt and quench of the insulator on the channel with PET-MAD, 10 runs (312 atoms): 857 to 2,342 s each on 16 vCPUs (AMD EPYC, Intel Xeon).", "r²SCAN relaxation of the stack in the DFT code, 10 runs (402 atoms): 394 to 1,782 s each on 16 vCPUs (AMD EPYC, Intel Xeon)."]}